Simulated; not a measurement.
{"material": "amorphous Hf₃₀Al₂₉Ti₂₂Nb₁₉ oxide", "family": "amorphous high-κ oxides", "design": {"base": "Al", "second": "Hf", "second_percent": 30, "third": "Ti", "third_percent": 22, "fourth": "Nb", "fourth_percent": 19, "nitrogen": 0}, "nominal_atomic_percent": {"Al": 9.83, "Hf": 10.17, "Nb": 6.44, "O": 66.1, "Ti": 7.46}, "method": "One cell of this glass, which learned potentials quenched from the melt and DFT then relaxed. One cell's values scatter about the glass's. Springs kept the hot anions from pairing. So fast a quench leaves more disorder than a real glass has, and the composition may really crystallise or unmix. VASP then calculated the cells in r²SCAN+rVV10 at one k-point, without spin. A cell counts as relaxed if no force is over 0.15 eV/Å. A learned potential proposes how the ions follow a strain or a field, and directions in which it slides are pinned. That can leave one cell's modulus a fifth too high. The moduli are Voigt's averages, an upper bound. Neighbours are counted within 1.32 times the cation's usual distance to its three nearest anions, and their means are over the cations. The mean bond length averages each kind of bond's median. The formation energy is from the elements' crystals and molecules, whose runs had their own cutoff and k-meshes, with no correction. The electrons' responses are plain r²SCAN's. The spectrum is of independent electrons on a finer mesh, with the empty bands raised by HSE06's shift. Tauc's line is fitted where α is 30,000 to 200,000 per cm, and no gap is given where it ends well below the cells' lowest transitions. The index is at 633 nm, from ε∞ in a finite field, with that spectrum's dispersion.", "check_against_measurements": {"summary": "Against measurements on dense films and bulk glasses of oxides and oxynitrides, this method's mean error, and its root-mean-square error in a change, were: density 1% low and 5% (45 cases); Young's modulus 18% low and 21% (29 cases); index 1% high and 3% (34 cases); dielectric constant κ 3% low and 37% (76 cases); Tauc gap 13% low and 23% (31 cases, and 1 with no value). Over amorphous materials of all sorts, they were 1% high and 2% for 50 bond lengths, and 1% high and 13% for 53 coordination numbers. No formation energy or thermal conductivity was compared.", "properties": {"density": {"bar": "met", "least_change_taken_as_resolved": "12%"}, "Young's modulus": {"bar": "missed, with an error in a change of 21% (23% among films), against a bar of 11% and 64% for predicting no change", "least_change_taken_as_resolved": "26%"}, "refractive index": {"bar": "missed, with an error in a change of 4.1% among films, against a bar of 3.5% and 19% for predicting no change", "least_change_taken_as_resolved": "7%"}, "dielectric constant κ": {"bar": "missed, with an error in a change of 37% (45% among films), against a bar of 15% and 90% for predicting no change", "least_change_taken_as_resolved": "57%"}, "Tauc gap": {"bar": "missed, with an error in a change of 23%, against a bar of 9% and 39% for predicting no change", "least_change_taken_as_resolved": "26%"}, "mean bond length": {"bar": "missed, with an error in a change of 2.7% among films, against a bar of 2% and 22% for predicting no change", "least_change_taken_as_resolved": "4%"}, "mean coordination number": {"bar": "missed, with an error in a change of 13% (15% among films), against a bar of 10% and 69% for predicting no change", "least_change_taken_as_resolved": "17%"}}}, "atoms_in_the_cell": {"Al": 10, "Hf": 10, "Nb": 6, "O": 64, "Ti": 7}, "density_g_per_cm3": 5.976, "youngs_modulus_gpa": 133.514, "mean_coordination": 5.727, "mean_bond_length_angstrom": 1.979, "formation_energy_ev_per_atom": -3.317, "static_dielectric_constant": 19.789, "refractive_index": 2.126, "tauc_gap_ev": 4.27, "bulk_modulus_gpa": 126.254, "shear_modulus_gpa": 50.43, "electronic_dielectric_constant": 4.343, "hse06_gap_between_levels_at_gamma_ev": 4.306, "failures": [], "structure_from_the_learned_potential": {"cubic_cell_side_angstrom": 10.331, "positions_angstrom": {"Al": [[5.095, 4.802, 8.284], [4.273, 1.644, 7.868], [1.828, 6.233, 0.197], [1.838, 1.068, 6.627], [5.253, 9.033, 8.799], [1.344, 5.178, 4.469], [8.151, 6.214, 4.975], [4.58, 6.852, 0.391], [7.348, 8.276, 6.901], [3.691, 5.859, 3.088]], "Hf": [[3.05, 7.018, 7.493], [4.33, 3.928, 5.42], [10.064, 6.88, 7.36], [7.894, 4.341, 7.422], [8.616, 1.411, 2.383], [4.276, 2.527, 2.259], [5.814, 9.286, 2.036], [1.568, 4.203, 7.524], [1.444, 8.205, 4.759], [5.086, 7.875, 4.936]], "Nb": [[9.169, 0.437, 7.043], [9.516, 2.996, 5.084], [6.261, 0.961, 5.039], [7.667, 6.674, 10.105], [6.452, 2.028, 9.813], [1.573, 2.212, 0.372]], "O": [[8.004, 6.484, 6.819], [7.787, 1.846, 4.261], [10.243, 0.196, 2.087], [7.427, 10.16, 6.131], [7.362, 5.827, 3.424], [8.401, 2.407, 6.668], [9.885, 4.813, 7.704], [8.062, 3.375, 2.277], [0.744, 5.09, 0.874], [0.19, 1.629, 6.123], [5.395, 0.524, 8.937], [4.633, 5.93, 4.82], [5.917, 2.986, 0.959], [4.382, 6.274, 9.049], [6.797, 5.462, 8.859], [6.052, 6.093, 0.907], [7.549, 0.741, 0.677], [10.149, 2.59, 1.09], [8.419, 5.448, 0.98], [7.274, 7.88, 4.94], [1.743, 5.894, 8.77], [5.008, 2.396, 4.191], [3.491, 8.636, 8.649], [3.221, 8.111, 5.704], [5.028, 8.563, 0.263], [5.503, 8.214, 6.97], [0.805, 3.879, 5.633], [3.54, 4.945, 7.167], [2.868, 4.319, 4.0], [1.623, 8.005, 0.181], [8.365, 4.498, 5.376], [7.673, 3.128, 9.121], [2.079, 0.128, 5.127], [1.802, 9.171, 2.943], [9.278, 6.959, 9.259], [1.344, 2.828, 8.951], [4.905, 3.047, 8.813], [4.972, 4.538, 2.681], [4.817, 7.711, 2.89], [2.046, 6.639, 3.645], [5.395, 1.588, 6.514], [9.093, 8.775, 7.18], [1.299, 8.197, 7.601], [8.224, 0.671, 8.614], [7.65, 9.897, 3.034], [2.932, 2.614, 6.626], [3.256, 6.141, 1.271], [2.926, 0.531, 7.929], [7.056, 8.494, 8.782], [10.047, 9.655, 4.68], [9.755, 7.915, 2.454], [10.242, 4.635, 3.504], [7.534, 8.348, 0.876], [5.329, 9.863, 4.263], [9.956, 9.442, 10.126], [5.935, 4.35, 6.706], [10.212, 1.984, 3.64], [2.367, 1.673, 2.561], [3.094, 3.181, 0.696], [9.769, 7.13, 4.997], [1.918, 0.396, 0.106], [0.584, 0.2, 7.861], [4.975, 0.698, 1.832], [1.46, 6.177, 6.164]], "Ti": [[6.745, 4.811, 2.142], [1.288, 0.619, 3.51], [1.852, 9.523, 8.935], [8.815, 8.662, 3.871], [0.574, 8.896, 1.463], [8.247, 9.617, 9.927], [9.759, 4.356, 1.775]]}}, "structure_relaxed_by_dft": {"cubic_cell_side_angstrom": 10.333, "positions_angstrom": {"Al": [[5.1, 4.803, 8.276], [4.274, 1.646, 7.867], [1.829, 6.212, 0.187], [1.829, 1.065, 6.646], [5.247, 9.036, 8.8], [1.35, 5.187, 4.462], [8.157, 6.224, 4.98], [4.582, 6.853, 0.386], [7.35, 8.29, 6.903], [3.71, 5.906, 3.087]], "Hf": [[3.056, 7.017, 7.49], [4.336, 3.952, 5.411], [10.069, 6.874, 7.359], [7.896, 4.333, 7.427], [8.627, 1.42, 2.366], [4.263, 2.548, 2.265], [5.809, 9.295, 2.033], [1.57, 4.197, 7.513], [1.435, 8.213, 4.767], [5.083, 7.896, 4.944]], "Nb": [[9.162, 0.433, 7.04], [9.526, 3.004, 5.089], [6.259, 0.973, 5.032], [7.665, 6.679, 10.107], [6.428, 2.039, 9.842], [1.565, 2.222, 0.36]], "O": [[7.997, 6.486, 6.821], [7.784, 1.841, 4.241], [10.246, 0.183, 2.099], [7.423, 10.152, 6.145], [7.373, 5.837, 3.43], [8.37, 2.395, 6.638], [9.887, 4.803, 7.696], [8.073, 3.384, 2.284], [0.786, 5.021, 0.851], [0.186, 1.658, 6.159], [5.398, 0.527, 8.95], [4.633, 5.949, 4.835], [5.913, 3.018, 0.981], [4.393, 6.276, 9.044], [6.803, 5.459, 8.859], [6.053, 6.091, 0.906], [7.54, 0.747, 0.683], [10.138, 2.574, 1.104], [8.436, 5.46, 0.983], [7.272, 7.887, 4.94], [1.748, 5.88, 8.763], [5.025, 2.402, 4.192], [3.487, 8.629, 8.659], [3.217, 8.116, 5.704], [5.036, 8.563, 0.262], [5.501, 8.235, 6.974], [0.815, 3.886, 5.614], [3.549, 4.945, 7.159], [2.877, 4.322, 3.997], [1.607, 7.986, 0.179], [8.384, 4.511, 5.381], [7.662, 3.111, 9.119], [2.042, 0.118, 5.141], [1.8, 9.173, 2.952], [9.278, 6.96, 9.264], [1.321, 2.816, 8.942], [4.905, 3.05, 8.811], [4.979, 4.558, 2.701], [4.809, 7.702, 2.889], [2.058, 6.651, 3.656], [5.4, 1.566, 6.523], [9.099, 8.769, 7.188], [1.3, 8.182, 7.611], [8.266, 0.668, 8.623], [7.651, 9.899, 3.03], [2.931, 2.611, 6.631], [3.258, 6.145, 1.266], [2.935, 0.52, 7.93], [7.054, 8.492, 8.788], [10.025, 9.662, 4.681], [9.77, 7.901, 2.456], [10.251, 4.655, 3.49], [7.532, 8.359, 0.897], [5.336, 9.862, 4.248], [9.949, 9.442, 10.152], [5.946, 4.341, 6.701], [10.221, 1.99, 3.643], [2.366, 1.676, 2.562], [3.108, 3.168, 0.677], [9.783, 7.13, 5.011], [1.906, 0.402, 0.097], [0.587, 0.184, 7.859], [4.988, 0.723, 1.823], [1.465, 6.168, 6.171]], "Ti": [[6.749, 4.816, 2.148], [1.282, 0.624, 3.509], [1.844, 9.521, 8.926], [8.807, 8.669, 3.856], [0.588, 8.884, 1.469], [8.244, 9.619, 9.94], [9.766, 4.358, 1.769]]}}, "run_times": ["melt and quench on the learned potential PET-MAD-S 1.6 (with VASP's single points, to correct its pressure), 6 runs (97 to 100 atoms): 6,225 to 8,397 s each on 4 vCPUs (AMD EPYC).", "r²SCAN+rVV10 relaxation in VASP, 6 runs (97 to 100 atoms): 377 to 2,276 s each on 16 vCPUs (AMD EPYC, Intel Xeon).", "r²SCAN response to a field in VASP, 4 runs (97 to 100 atoms): 2,141 to 3,053 s each on 16 vCPUs (AMD EPYC).", "r²SCAN+rVV10 force constants in VASP, 4 runs (97 to 100 atoms): 522 to 915 s each on 16 vCPUs (AMD EPYC).", "r²SCAN+rVV10 elastic constants in VASP, 6 runs (97 to 100 atoms): 902 to 2,599 s each on 16 vCPUs (AMD EPYC).", "HSE06 levels in VASP, 4 runs (97 to 100 atoms): 197 to 419 s each on 16 vCPUs (AMD EPYC, Intel Xeon).", "r²SCAN optical spectrum in VASP, 4 runs (97 to 100 atoms): 750 to 1,183 s each on 16 vCPUs (AMD EPYC)."]}